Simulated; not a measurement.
{"step": "CH3CH(CH3)NCH* → CH3CH(CH2)NCH* + H*", "face": "CoAl(110)", "about": "Part of a network of reactions for the thermal atomic layer deposition of CoAl on itself. The slab was cut from the crystal at rev-vdW-DF2's lattice (a = 2.839 Å), and is 6.2 Å thick, with its lowest 50% of atoms held and Al and Co outermost. It's the face that NiAl and RhAl have lowest in rev-vdW-DF2, and its surface energy is 5% above that of CoAl's own lowest, (210), at the middle of the film's range of chemical potentials. In rev-vdW-DF2's tests of this slab with Cl, CO and an adatom, a finer k-mesh than the energies' moved an energy of adsorption by up to 0.02 eV (0.8%), a wider cell (where the site was the same) by 0.006 eV (0.3%), and more held layers by 0.04 eV (1.9%), where the percentages are of those energies' mean size. The clean slab has no moment in rev-vdW-DF2, but r²SCAN+rVV10 has a magnetic state that is 41 meV an atom lower, which isn't used.", "method": "Plane-wave PAW DFT in our DFT code. rev-vdW-DF2 made the structures and vibrations, from starts that learned potentials proposed, and r²SCAN+rVV10, optB88-vdW and RPBE are single points on those structures. optB88-vdW is close kin to rev-vdW-DF2, so their agreement shows little, and RPBE has no dispersion, so it binds large fragments too weakly. A star marks what is adsorbed. Each fragment is alone in its cell on a clean face, where a film that grows is crowded and rough. Energies are electronic, with no zero-point energy unless they say so. The slab is Al32Co32, with its lowest 32 atoms held, in a cell of 0.91 nm² by 25 Å, with a dipole correction. Its k-mesh is 2×2 shifted for structures and 3×3 shifted for energies, which are extrapolated from a Gaussian smearing of 0.2 eV. Each energy had a search for lower electronic states. rev-vdW-DF2's also tested for a magnet, and the other methods have spin only where it found one. Wavenumbers are with the slab held still, so by the reduced mass the stretch of a bond to one of its atoms is too low, by up to about half where that atom is much the lighter. Reactants and products are each at their lowest found, and apart, from runs that aren't among those timed here. Atoms count as bonded within 1.22 times the sum of their covalent radii plus 0.1 Å, and hollows of different stacking aren't told apart.", "search": "The learned potential PET-MAD began 18 scans and 40 guesses with the bonds half made, and refined the lowest, which it also tried at 24 other places. Another learned potential climbed from 32 copies of the lowest tops. DFT tried 3 of the lowest paths, and a lower one may exist. Moves between sites and conformers are taken to be faster than the step. One calculator jumped between all these structures, which is the likely cause of any warning on its trajectory's energy.", "known_errors": ["Against 15 barriers of small molecules on Ru, Rh, Ir and NiAl, derived from measurements (three are those of functionals that match molecular beams, one of them RPBE), the mean absolute error was 0.41 eV (46% of the mean size) in rev-vdW-DF2, 0.50 (55%) in r²SCAN+rVV10, 0.35 (39%) in optB88-vdW and 0.16 (18%) in RPBE. On average rev-vdW-DF2 put the 7 from the gas 0.56 eV (77%) too low, the 5 splittings on the surface 0.29 eV (31%) too low and the 3 recombinations 0.28 eV (22%) too high. In rev-vdW-DF2, 29 differences between them of over 0.2 eV (0.87 on average) were 58% off, and 86% had the right sign. So rev-vdW-DF2 missed our pass mark (0.2 eV and 25%, with differences under 50% off and 85% right in sign). RPBE met it. Trends between faces are barely tested. No measured case had a halogen, a precursor or a large ligand, or was on Mo or a silicide.", "A random 162 steps were searched again on PET-MAD alone, about three times as hard and from another seed. In rev-vdW-DF2 its top was over 0.1 eV lower (about 14% of a typical barrier) in 24, and that much higher in 11. Only 10 of the lower ones were converged saddles that lead to the products, and those were at most 0.5 eV lower.", "As a test of the program alone, VASP made r²SCAN+rVV10 single points on the same structures for 1099 steps of smaller fragments without spin. Its barriers differed from our DFT code's by a mean 0.004 eV (0.6% of their mean size), and by at most 0.03."], "outcome": "The top is a saddle that was converged on DFT's forces, with a negative curvature along its mode. DFT relaxations from its two sides gave the structures before and after it. Those could stop at 0.05 eV/Å, so either may be a shelf and no true minimum.", "top_above_the_reactants_eV": {"rev-vdW-DF2": 0.9, "r²SCAN+rVV10": 0.84, "optB88-vdW": 1.02, "RPBE": 1.13, "range": "0.29 eV, 30% of their mean size (0.18 eV without RPBE)"}, "reaction_energy_eV": {"rev-vdW-DF2": -0.13, "r²SCAN+rVV10": -0.33, "optB88-vdW": -0.02, "RPBE": 0.22, "range": "0.55 eV, 314% of their mean size (0.31 eV without RPBE)", "signs": "differ, but only by RPBE's"}, "rates": {"about": "By transition-state theory, at kT/h over the highest in free energy of the top and the two sides, with no tunnelling, diffusion or count of equivalent paths. Where two fragments meet, a constant is per site, and is to be multiplied by both coverages. The adsorbate's atoms vibrate harmonically on a rigid slab, with imaginary modes and those under 50 cm⁻¹ raised to that, which understates the entropy of what is loosely bound.", "°C": [200, 300, 400], "forward": {"rev-vdW-DF2_zero_point_change_to_the_top_eV": -0.17, "rev-vdW-DF2_prefactor_over_the_top_at_300_°C_per_s": "1.5e+12", "log10_rate_constant_per_s": {"rev-vdW-DF2": [4.4, 5.8, 6.8], "r²SCAN+rVV10": [5.0, 6.3, 7.2], "optB88-vdW": [3.1, 4.7, 5.9], "RPBE": [1.9, 3.7, 5.0], "range": [3.1, 2.6, 2.2], "range_without_RPBE": [1.9, 1.6, 1.3]}}, "backward": {"rev-vdW-DF2_zero_point_change_to_the_top_eV": 0.01, "rev-vdW-DF2_prefactor_over_the_top_at_300_°C_per_s": "1.4e+13", "log10_rate_constant_per_s": {"rev-vdW-DF2": [2.0, 4.0, 5.4], "r²SCAN+rVV10": [0.5, 2.8, 4.4], "optB88-vdW": [2.0, 4.0, 5.4], "RPBE": [3.3, 5.0, 6.3], "range": [2.8, 2.2, 1.9], "range_without_RPBE": [1.5, 1.2, 1.0]}}}, "in_rev-vdW-DF2": {"apart": {"CH3CH(CH3)NCH*": "C to 1 Al and 2 Co; N to 1 Al and 1 Co", "CH3CH(CH2)NCH*": "C to 1 Al and 2 Co; N to 1 Al and 1 Co; C to 1 Al and 1 Co", "H*": "H to 2 Co"}, "along_the_path": {"before": {"eV_against_the_top_on_the_structures_mesh": -0.91, "parting_C10–H13_Å": 1.1, "bonded": "C to 1 Al and 2 Co; N to 1 Al and 1 Co"}, "top": {"eV_against_the_top_on_the_structures_mesh": 0.0, "parting_C10–H13_Å": 1.54, "bonded": "C to 2 Co; N to 1 Al and 1 Co; C to 1 Co; H to 1 Co"}, "after": {"eV_against_the_top_on_the_structures_mesh": -0.51, "parting_C10–H13_Å": 2.42, "bonded": "C to 1 Al and 2 Co; N to 1 Al and 1 Co; C to 1 Co; H to 1 Al and 2 Co"}}, "at_the_top": {"bonds_to_the_slab_Å": {"C1–Co(s)": [1.93, 2.08], "N3–Al(s)": [1.89], "N3–Co(s)": [2.04], "C10–Co(s)": [2.23], "H13–Co(s)": [1.56]}, "own_bonds_Å": {"C1–N3": 1.38, "N3–C4": 1.49, "C4–C6": 1.53, "C4–C10": 1.54}, "bader_charge_e": -1.18, "bader_charges_e": {"C1": 0.02, "N3": -1.35, "C4": 0.32, "C6": 0.03, "C10": -0.18}, "work_function_eV": {"clean": 5.0, "with_it": 4.05}, "d_band_centre_of_the_bonded_atoms_when_clean_eV": -0.72, "largest_move_of_a_slab_atom_Å": 0.22, "wavenumbers_cm-1": "1004i 68 136 148 221 236 261 283 351 431 490 493 526 614 711 778 827 889 955 1022 1073 1120 1148 1198 1208 1285 1294 1353 1382 1436 1444 1721 2873 2936 2945 2947 3003 3013 3023", "structure_Å": "C1 0.00 0.00 1.39; H2 0.48 -0.33 2.32; N3 -0.51 1.28 1.37; C4 -0.61 2.30 2.45; H5 0.34 2.86 2.49; C6 -0.85 1.64 3.81; H7 -1.00 2.40 4.58; H8 -1.75 1.00 3.77; H9 0.01 1.02 4.11; C10 -1.77 3.25 2.10; H11 -2.74 2.74 2.24; H12 -1.75 4.10 2.80; H13 -1.42 4.33 1.07; Co(s) -0.57 -1.06 -0.11; Co(s) 0.91 1.14 -0.09; Al(s) -1.66 1.28 -0.13; Co(s) -2.27 3.64 -0.04"}}, "run_times": ["a search for a fragment's poses with the learned potential PET-MAD (77 atoms): 553 s on 16 vCPUs (AMD EPYC).", "a search for a step's saddles with the learned potential PET-MAD (77 atoms): 926 s on 16 vCPUs (AMD EPYC).", "rev-vdW-DF2 search for a saddle and its ends in our DFT code, with the learned potential PET-MAD choosing the steps (77 atoms): 551 s on 16 vCPUs (AMD EPYC).", "rev-vdW-DF2 relaxation of a slab in our DFT code (64 atoms): 17 s on 16 vCPUs (AMD EPYC).", "rev-vdW-DF2 single point on a slab in our DFT code, with a search for lower electronic states, 3 runs (64 to 77 atoms): 11 to 809 s each on 16 vCPUs (AMD EPYC, Intel Xeon).", "r²SCAN+rVV10 single point on a slab in our DFT code, with a search for lower electronic states, 2 runs (64 to 77 atoms): 66 to 112 s each on 16 vCPUs (AMD EPYC).", "optB88-vdW single point on a slab in our DFT code, with a search for lower electronic states, 2 runs (64 to 77 atoms): 23 to 56 s each on 16 vCPUs (AMD EPYC).", "RPBE single point on a slab in our DFT code, with a search for lower electronic states, 2 runs (64 to 77 atoms): 18 to 88 s each on 16 vCPUs (AMD EPYC, Intel Xeon).", "searches for saddles and their ends with a learned potential, and not DFT (77 atoms): 25 s on one shared H100.", "rev-vdW-DF2 force constants of an adsorbate by finite differences in our DFT code, 3 runs (77 atoms): 265 to 497 s each on 16 vCPUs (AMD EPYC, Intel Xeon)."]}